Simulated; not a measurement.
{"capacitor": "A film of wurtzite Al₀.₆₇Sc₀.₃₃N (0001), 8 cation planes thick, at the polar bulk's lattice, between Pt(111) electrodes, with Al in place of all the outermost cations at the top face", "model": "It's a periodic stack at 0 K, which starts as one domain with abrupt, coherent interfaces, though the search may move their outermost anions. One slab of the electrode joins the film's top to the next image's bottom, which shorts the capacitor. The cell's area is 27.6 Å², each plane has 3 of the film's cations, and the electrodes are strained onto it. The alloy is one ordered arrangement, with the same composition in every layer, and its rarer cations in zigzag chains of neighbours across the film, so its gap can differ from a random alloy's. Unless a change is named, the film starts stoichiometric, in whole bilayers. Polarisation is counted from the flat, layered form's, so it points to the metal-polar face.", "method": "Plane-wave PAW DFT in VASP 6.6.1 at 520 eV, with 6 irreducible k-points, Gaussian smearing of 0.15 eV and no spin. For each face the learned potential PET-MAD proposed structures, from a basin-hopping search of the registry and the outermost atoms' places, at one orientation of the electrode. Where it found several low ones, they were ranked by three DFT steps each, in a film of 6 cation planes whose middle was held as in the bulk. The whole stack's atoms and its third cell vector were then relaxed in r²SCAN+rVV10, with PET-MAD proposing the steps. Every other method is a single point on that structure. A barrier is the distance from the Fermi level to the film's band edge, extrapolated to its outermost cations along the straight line of the electrostatic potential at its middle's atoms, whose slope is the field. In a polar (001) fluorite that line is fitted with a tail from each face, which falls to 31% a plane, so its field is the one that the middle would have without the faces' distortions. r²SCAN+rVV10's edges are those of a crystal that repeats the film's middle, on a Γ-centred mesh and without spin–orbit coupling. Each other method's edges are those, moved by its difference from r²SCAN+rVV10 in the bulk. r²SCAN+rVV10, PBEsol, LDA and RPBE, whose gaps are too small, are each self-consistent in the whole stack, as is TASK, whose gap is wider. The values with HSE06's edges keep r²SCAN+rVV10's potential and Fermi level in the stack. The polarisation is the Berry phase of the crystal that repeats the middle, and the displacement field adds the electrons' response to the film's field, by PBEsol's optical permittivity. A layer's offset is null where it lacks a fifth or more of the bulk's anions. A contact is a pair within 1.2 times the sum of its covalent radii, and isn't a bond where anions lie between two metals.", "known_errors": "These ideal interfaces miss our marks against measured ones, which are rough, oxidised and full of defects. Our 52 barriers with HSE06's edges are a mean of 0.6 eV (28%) off, counting three that we couldn't calculate as wholly wrong, and their changes between electrodes 0.47 eV (94%), with 71% of signs right. In GaN the Fermi level always came out too near the valence band, by up to 1.2 eV. In our own tests, HSE06 in the whole stack differed from its edges alone by a mean of 0.15 eV, and by up to 0.7 (25%). An electrode twice as thick moved two stacks' barriers by up to 0.07 eV (3%), and Quantum ESPRESSO matched VASP's PBEsol barriers to a mean of 0.01 eV (under 1%). The barriers' changes on switching also miss our mark. Eight are a mean of 0.7 eV (130%) from measured ones, which is worse than guessing no change. SrRuO₃'s screening length on BaTiO₃ is 2.1 and 3.4 times two measured ones. An electrode twice as thick moved two stacks' changes by 0.05 eV (14 and 10%). The four built-in voltages that we checked against measurements were a mean of 1.3 V (about 190%) off, and two had the wrong sign. These energies have no measured values to be checked against. Faces of nearly the same energy can have very different barriers, and the search can miss a lower one. Between HfO₂, Hf₀.₅Zr₀.₅O₂ and ZrO₂ on one electrode, beyond the usual shift between those films, 30% of the barriers differed by over 0.25 eV (14% of their mean), and the worst by 2.5 eV, which can reverse the change on switching. So such a difference may come from the face that was found, and not from the film or electrode.", "the_film's_bulk": {"lattice": "stress-free", "atoms_in_its_cell": 12, "that_cell's_r²SCAN+rVV10_edges_A": [5.636, 5.657, 4.96], "angles_deg": [90.0, 90.0, 119.9], "gaps_eV": {"r²SCAN+rVV10": 3.28, "PBEsol": 2.8, "LDA": 2.75, "RPBE": 2.94, "TASK": 3.93, "HSE06": 4.2}, "the_polar_phase's_r²SCAN+rVV10_polarisation_across_the_film_uC_per_cm2": 106.3, "its_PBEsol_optical_permittivity": 5.7}, "the_electrodes": {"crystal": "fcc Pt", "face": "Pt(111)", "r²SCAN+rVV10_bulk_a_b_c_A": [3.935, 3.935, 3.935], "principal_strains_to_fit_the_film_percent": [1.8, 1.3], "atomic_planes": 5, "atoms_in_its_first_plane": {"Pt": 4}}, "on_switching": {"about": "Each polarity has its own lowest interfaces, so these include any change in their bonding or registry, which a real electrode may not follow. The effective screening length is ε₀ times the barrier's change over the displacement field's, and is negative where that bonding outweighs the imperfect screening.", "the_bottom_electrode": {"electron_barrier_with_the_polarisation_pointing_away_less_towards_it_eV": {"the_methods_agree_in_sign": "yes"}}, "the_top_electrode": {"electron_barrier_with_the_polarisation_pointing_away_less_towards_it_eV": {"the_methods_agree_in_sign": "too close to tell"}}, "built-in_voltage_as_the_top's_electron_barrier_less_the_bottom's_interpolated_to_no_displacement_field_V": {"the_methods_agree_in_sign": "too close to tell"}, "mean_of_the_two_electron_barriers_upwards_less_downwards_eV": {"r²SCAN+rVV10": -0.24, "PBEsol": -0.23, "LDA": -0.23, "RPBE": -0.23, "TASK": -0.26, "the_methods_agree_in_sign": "yes"}, "energy_polarised_upwards_less_downwards_J_per_m2": {"r²SCAN+rVV10": 0.14, "PBEsol": 0.13, "LDA": 0.13, "RPBE": 0.11, "the_methods_agree_in_sign": "yes", "PBEsol_on_a_finer_k-mesh": 0.14, "r²SCAN+rVV10_with_spin": 0.15}, "r²SCAN+rVV10_voltage_on_the_top_electrode_that_would_make_both_equally_stable_to_first_order_V": -0.07}, "what_the_change_does": {"about": "These are against the same capacitor with no change. The changed face was searched afresh, so they include any change in its reconstruction or registry, which can outweigh a small change's own effect.", "without_the_change": "It stays polar, with 102% of the bulk's polarisation across its middle.", "polarised_upwards": {"outcome": "It stays polar, with 100% of the bulk's polarisation across its middle.", "shift_of_the_top's_electron_barrier_eV": {"the_methods_agree_in_sign": "yes"}}, "polarised_downwards": {"outcome": "It stays polar, with 101% of the bulk's polarisation across its middle.", "shift_of_the_top's_electron_barrier_eV": {"r²SCAN+rVV10": 0.09, "PBEsol": 0.08, "LDA": 0.08, "RPBE": 0.07, "TASK": 0.11, "the_methods_agree_in_sign": "yes"}}}, "polarised_upwards": {"outcome": "It stays polar, with 100% of the bulk's polarisation across its middle.", "between_the_outermost_cation_planes_A": 17.44, "barriers_at_the_bottom_and_top_eV": {"HSE06's edges on r²SCAN+rVV10's line-up": {"for_electrons": [2.08, 2.26], "for_holes": [2.07, 1.9]}, "r²SCAN+rVV10": {"for_electrons": [1.74, 1.92], "for_holes": [1.5, 1.32]}, "PBEsol": {"for_electrons": [1.43, 1.59], "for_holes": [1.32, 1.17]}, "LDA": {"for_electrons": [1.4, 1.53], "for_holes": [1.31, 1.17]}, "RPBE": {"for_electrons": [1.53, 1.69], "for_holes": [1.36, 1.21]}, "TASK": {"for_electrons": [2.22, 2.41], "for_holes": [1.66, 1.47]}, "PBEsol_on_a_finer_k-mesh": {"for_electrons": [1.42, 1.58], "for_holes": [1.33, 1.17]}, "r²SCAN+rVV10_with_spin": {"for_electrons": [1.74, 1.92], "for_holes": [1.5, 1.32]}}, "r²SCAN+rVV10_in_the_middle": {"upward_polarisation_of_its_structure_at_no_field_uC_per_cm2": 105.9, "upward_displacement_field_uC_per_cm2": 106.4, "strain_across_the_film_percent": 0.0}, "r²SCAN+rVV10_cation_planes_from_the_bottom": {"height_A": [0.0, 2.51, 5.0, 7.48, 9.96, 12.43, 14.91, 17.44], "cations'_offset_above_their_layer's_anions_A": [0.44, 0.51, 0.51, 0.51, 0.5, 0.49, 0.51, 0.53], "that_offset_in_the_bulk_A": [0.5, 0.5, 0.5, 0.5, 0.5, 0.5, 0.5, 0.5], "states_at_the_Fermi_level_per_eV_and_cation": [0.021, 0.0027, 0.00034, 9.7e-05, 0.00039, 0.00063, 0.012, 0.0074], "cations'_mean_Bader_charge_e": [2.23, 2.23, 2.23, 2.23, 2.23, 2.23, 2.23, 2.34]}, "r²SCAN+rVV10_interfaces": {"bottom": {"outermost_cations_to_the_electrode's_first_plane_A": 2.57, "that_plane's_buckling_A": 0.39, "outermost_non-metals'_heights_beyond_those_cations_A": {"N": [0.32, 0.49, 0.5]}, "contacts_from_the_film_to_the_electrode": [{"pair": "N–Pt", "per_nm2": 10.9, "shortest_and_mean_A": [2.09, 2.12]}, {"pair": "Sc–Pt", "per_nm2": 14.5, "shortest_and_mean_A": [2.66, 3.32]}, {"pair": "Al–Pt", "per_nm2": 21.7, "shortest_and_mean_A": [3.02, 3.05]}], "Bader_charge_of_the_electrode's_nearer_half_e_per_nm2": 0.61, "outermost_non-metals'_mean_Bader_charges_e": {"N": -1.82}, "search": "PET-MAD relaxed 192 structures, and DFT tried 4. In J/m² over the chosen one they had 0.00, 0.01, 0.24, 0.23 in r²SCAN+rVV10, roughly, and 0.00, 0.07, 0.19, 0.21 on PET-MAD."}, "top": {"outermost_cations_to_the_electrode's_first_plane_A": 2.32, "that_plane's_buckling_A": 0.11, "outermost_non-metals'_heights_beyond_those_cations_A": {"N": [-0.6, -0.6, -0.39]}, "contacts_from_the_film_to_the_electrode": [{"pair": "Al–Pt", "per_nm2": 21.7, "shortest_and_mean_A": [2.49, 2.73]}], "Bader_charge_of_the_electrode's_nearer_half_e_per_nm2": -5.82, "outermost_non-metals'_mean_Bader_charges_e": {"N": -2.28}, "search": "PET-MAD relaxed 192 structures, and DFT tried 2. In J/m² over the chosen one they had 0.00, 0.00 in r²SCAN+rVV10, roughly, and -0.02, 0.00 on PET-MAD."}}, "r²SCAN+rVV10_structure": {"formula": "N24Sc7Al17Pt20", "cell_A": [[5.636, 0.0, 0.0], [-2.818, 4.905, 0.0], [1.497, -0.809, 31.348]], "atoms_x_y_z_A": "Pt 2.91 3.31 -4.87; Pt 4.20 0.88 -4.86; Pt 1.46 0.95 -4.85; Pt 0.04 3.37 -4.80; Pt 0.04 0.07 -2.83; Pt -1.28 2.40 -2.52; Pt 1.54 2.66 -2.51; Pt 2.69 0.05 -2.44; N -0.99 1.92 -0.50; N 1.83 3.13 -0.49; N 2.18 0.07 -0.32; Sc 0.03 0.07 -0.16; Al 0.08 3.31 0.08; Al 2.90 1.74 0.08; N 0.16 3.20 1.96; N 2.98 1.85 1.96; N 5.57 0.07 2.07; Sc 2.00 0.07 2.46; Al -0.87 1.74 2.54; Al 1.94 3.31 2.54; N -0.95 1.84 4.42; N 1.87 3.21 4.42; N 2.09 0.07 4.62; Sc 0.01 0.07 4.96; Al 2.91 1.75 5.01; Al 0.09 3.30 5.02; N 0.16 3.20 6.90; N 2.98 1.85 6.90; N 5.57 0.07 7.12; Sc 2.03 0.07 7.43; Al -0.88 1.76 7.50; Al 1.94 3.29 7.50; N -0.96 1.86 9.38; N 1.86 3.19 9.38; N 2.10 0.07 9.61; Sc -0.01 0.07 9.89; Al 0.09 3.28 10.00; Al 2.91 1.77 10.00; N 0.18 3.17 11.87; N 3.00 1.87 11.87; N 5.55 0.07 12.06; Sc 2.02 0.07 12.30; Al -0.87 1.75 12.49; Al 1.94 3.30 12.49; N -0.94 1.85 14.39; N 1.88 3.20 14.39; N 2.11 0.07 14.41; Sc 0.07 0.07 14.85; Al 0.08 3.34 14.94; Al 2.90 1.71 14.94; N 0.09 3.34 16.84; N 2.91 1.71 16.84; N 0.08 0.07 17.05; Al 2.02 0.07 17.42; Al -0.88 1.76 17.44; Al 1.94 3.29 17.44; Pt 0.06 0.07 19.67; Pt -1.33 2.51 19.78; Pt 2.87 0.07 19.78; Pt 1.50 2.54 19.78; Pt 1.51 4.18 22.04; Pt 0.08 1.70 22.05; Pt -1.34 4.18 22.05; Pt 2.90 1.71 22.07; Pt 0.12 3.36 24.26; Pt 4.33 0.90 24.28; Pt 2.94 3.35 24.29; Pt 1.51 0.92 24.30"}}, "polarised_downwards": {"outcome": "It stays polar, with 101% of the bulk's polarisation across its middle.", "between_the_outermost_cation_planes_A": 17.37, "barriers_at_the_bottom_and_top_eV": {"HSE06's edges on r²SCAN+rVV10's line-up": {"for_electrons": [2.52, 2.3], "for_holes": [1.7, 1.93]}, "r²SCAN+rVV10": {"for_electrons": [2.18, 1.96], "for_holes": [1.13, 1.35]}, "PBEsol": {"for_electrons": [1.84, 1.63], "for_holes": [0.98, 1.19]}, "LDA": {"for_electrons": [1.79, 1.6], "for_holes": [0.98, 1.18]}, "RPBE": {"for_electrons": [1.95, 1.73], "for_holes": [1.02, 1.24]}, "TASK": {"for_electrons": [2.69, 2.47], "for_holes": [1.26, 1.48]}, "PBEsol_on_a_finer_k-mesh": {"for_electrons": [1.82, 1.62], "for_holes": [1.0, 1.21]}, "r²SCAN+rVV10_with_spin": {"for_electrons": [2.18, 1.96], "for_holes": [1.14, 1.35]}}, "upward_field_in_the_film_MV_per_cm": {"r²SCAN+rVV10": -1.3, "PBEsol": -1.2, "LDA": -1.1, "RPBE": -1.2, "TASK": -1.3}, "r²SCAN+rVV10_in_the_middle": {"upward_polarisation_of_its_structure_at_no_field_uC_per_cm2": -107.5, "upward_displacement_field_uC_per_cm2": -108.1, "strain_across_the_film_percent": 0.2}, "r²SCAN+rVV10_cation_planes_from_the_bottom": {"height_A": [0.0, 2.54, 5.02, 7.5, 9.99, 12.47, 14.96, 17.37], "cations'_offset_above_their_layer's_anions_A": [-0.56, -0.51, -0.51, -0.51, -0.51, -0.51, -0.5, -0.39], "that_offset_in_the_bulk_A": [-0.5, -0.5, -0.5, -0.5, -0.5, -0.5, -0.5, -0.5], "states_at_the_Fermi_level_per_eV_and_cation": [0.017, 0.01, 0.00082, 0.00034, 0.00012, 0.0005, 0.0034, 0.0067], "cations'_mean_Bader_charge_e": [2.18, 2.23, 2.23, 2.23, 2.23, 2.23, 2.23, 2.39]}, "r²SCAN+rVV10_interfaces": {"bottom": {"outermost_cations_to_the_electrode's_first_plane_A": 2.42, "that_plane's_buckling_A": 0.07, "outermost_non-metals'_heights_beyond_those_cations_A": {"N": [-0.62, -0.62, -0.45]}, "contacts_from_the_film_to_the_electrode": [{"pair": "Al–Pt", "per_nm2": 7.2, "shortest_and_mean_A": [2.54, 2.54]}, {"pair": "Sc–Pt", "per_nm2": 14.5, "shortest_and_mean_A": [2.69, 3.14]}], "Bader_charge_of_the_electrode's_nearer_half_e_per_nm2": -5.27, "outermost_non-metals'_mean_Bader_charges_e": {"N": -2.18}, "search": "PET-MAD relaxed 192 structures, and DFT tried 4. In J/m² over the chosen one they had 0.00, 0.02, 0.01, 0.26 in r²SCAN+rVV10, roughly, and 0.00, 0.01, 0.03, 0.30 on PET-MAD."}, "top": {"outermost_cations_to_the_electrode's_first_plane_A": 2.51, "that_plane's_buckling_A": 0.36, "outermost_non-metals'_heights_beyond_those_cations_A": {"N": [0.28, 0.44, 0.44]}, "contacts_from_the_film_to_the_electrode": [{"pair": "N–Pt", "per_nm2": 10.9, "shortest_and_mean_A": [2.12, 2.15]}, {"pair": "Al–Pt", "per_nm2": 25.3, "shortest_and_mean_A": [2.62, 2.93]}], "Bader_charge_of_the_electrode's_nearer_half_e_per_nm2": 0.18, "outermost_non-metals'_mean_Bader_charges_e": {"N": -1.92}, "search": "PET-MAD relaxed 192 structures, and DFT tried 2. In J/m² over the chosen one they had 0.00, 0.07 in r²SCAN+rVV10, roughly, and 0.00, 0.07 on PET-MAD."}}, "r²SCAN+rVV10_structure": {"formula": "N24Al17Sc7Pt20", "cell_A": [[5.636, 0.0, 0.0], [-2.818, 4.905, 0.0], [3.006, 0.0, 31.302]], "atoms_x_y_z_A": "Pt 1.17 4.08 -6.96; Pt -1.65 4.11 -6.95; Pt -0.24 1.64 -6.95; Pt 2.59 1.64 -6.92; Pt 1.16 0.82 -4.73; Pt -0.22 3.27 -4.72; Pt 4.00 0.81 -4.71; Pt 2.59 3.28 -4.70; Pt -0.25 4.89 -2.47; Pt 2.58 4.89 -2.40; Pt 3.99 2.45 -2.40; Pt 1.16 2.43 -2.40; Sc 3.65 0.01 -0.01; Al 3.72 3.24 0.00; Al 0.90 1.68 0.01; N 0.11 0.01 0.45; N 2.69 1.78 0.62; N -0.13 3.14 0.62; Al 2.76 1.68 2.50; Al -0.06 3.24 2.50; Sc 0.00 0.01 2.61; N 3.56 0.01 2.94; N 3.80 3.13 3.10; N 0.98 1.79 3.10; Al 3.72 3.23 4.98; Al 0.91 1.69 4.98; Sc 3.64 0.01 5.10; N 0.10 0.01 5.40; N 2.68 1.80 5.59; N -0.14 3.12 5.59; Al 2.76 1.69 7.47; Al -0.06 3.23 7.47; Sc 0.03 0.01 7.56; N 3.57 0.01 7.88; N 3.80 3.13 8.08; N 0.99 1.79 8.08; Al 3.72 3.23 9.96; Al 0.91 1.69 9.96; Sc 3.65 0.01 10.04; N 0.10 0.01 10.37; N -0.13 3.13 10.56; N 2.69 1.79 10.57; Al -0.06 3.23 12.43; Al 2.76 1.69 12.45; Sc 0.02 0.01 12.53; N 3.57 0.00 12.86; N 0.98 1.79 13.04; N 3.81 3.13 13.05; Al 3.74 3.23 14.93; Al 0.90 1.69 14.93; Sc 0.83 4.89 15.01; N -2.71 4.90 15.33; N 2.69 1.78 15.47; N -0.13 3.12 15.58; Al 5.63 0.00 17.27; Al 2.76 1.67 17.35; Al -0.06 3.23 17.49; N 3.76 0.06 17.64; N 3.63 3.28 17.81; N 0.93 1.55 17.81; Pt 4.10 0.65 19.75; Pt 2.96 3.29 19.81; Pt 1.27 0.97 19.82; Pt -0.04 3.28 20.11; Pt 5.58 0.01 22.10; Pt 2.72 0.05 22.14; Pt 4.18 2.39 22.15; Pt 1.42 2.49 22.16"}}, "run_times": ["r²SCAN+rVV10 relaxation of the film's bulk crystal in VASP (12 atoms): 1,844 s on 32 vCPUs (AMD EPYC).", "r²SCAN+rVV10, PBEsol, LDA, RPBE, TASK band edges of the film's bulk crystal in VASP (12 atoms): 82 s on 32 vCPUs (Intel Xeon).", "HSE06 band edges of the film's bulk crystal in VASP (12 atoms): 927 s on 32 vCPUs (AMD EPYC).", "r²SCAN+rVV10 Berry phases and PBEsol optical permittivity of the film's bulk crystal in VASP (12 atoms): 672 s on 32 vCPUs (AMD EPYC).", "r²SCAN+rVV10 relaxation of an electrode's bulk crystal in VASP (4 atoms): 309 s on 16 vCPUs (AMD EPYC).", "search for an interface's structure with the learned potential PET-MAD, 4 runs (44 atoms): 231 to 324 s each on 32 vCPUs (AMD EPYC, Intel Xeon).", "first relaxation of a capacitor with the learned potential PET-MAD, 14 runs (56 to 68 atoms): 12 to 23 s each on 8 vCPUs (AMD EPYC, Intel Xeon).", "r²SCAN+rVV10 relaxation of a capacitor in VASP, with steps from PET-MAD, 14 runs (56 to 68 atoms): 612 to 1,169 s each on 32 vCPUs (AMD EPYC, Intel Xeon).", "r²SCAN+rVV10 single point of a capacitor in VASP, with Bader charges by critic2, 3 runs (68 atoms): 365 to 491 s each on 32 vCPUs (AMD EPYC).", "PBEsol, LDA, RPBE single points of a capacitor in VASP, 3 runs (68 atoms): 369 to 527 s each on 32 vCPUs (AMD EPYC, Intel Xeon).", "PBEsol single point of a capacitor in VASP, 3 runs (68 atoms): 331 to 540 s each on 32 vCPUs (AMD EPYC, Intel Xeon).", "r²SCAN+rVV10 single point of a capacitor with spin in VASP, 3 runs (68 atoms): 1,005 to 1,112 s each on 32 vCPUs (AMD EPYC).", "TASK single point of a capacitor in VASP, 3 runs (68 atoms): 348 to 585 s each on 32 vCPUs (AMD EPYC).", "r²SCAN+rVV10 band edges and Berry phase of a crystal that repeats the film's middle in VASP, 3 runs (12 atoms): 123 to 129 s each on 32 vCPUs (AMD EPYC)."]}